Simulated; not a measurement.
{"formula": "LaMgAl", "space_group": "Imma", "property": "optical response and colour of a metal", "method": {"name": "r²SCAN", "program": "dft", "known_error": "In our tests on 21 metals, its reflectance near 633 nm missed the measured one by 4 percentage points in the median, but by 19 to 28 in copper, TiN and AuAl₂, and in an earlier test by 38 in VN."}, "notes": ["The spectrum is that of independent particles, without local fields or spin–orbit coupling. The free electrons' damping isn't calculated, but taken as 0.1 eV. The transitions between bands are smeared by 0.1 eV, and their lifetimes, which would smooth peaks and dips, are left out.", "A reflectance is a flat surface's at normal incidence, and the colour is that of its mirror reflection in daylight. They and ε are means over polarisations. The film is free-standing and has that mean ε, and the sunlight is AM1.5G. The sphere is far smaller than the wavelength, and a value for a range is a mean over photon energy.", "r²SCAN misplaces the f levels of La, so the transitions from or to them are unreliable.", "The lowest plasmon is taken as the first energy at which ε₁ rises through zero with an ε₂ under 2, or under 5 if that zero is sharp. The strongest peak of energy loss can lie far higher. Over 8 eV ε₁ often grazes zero, so the plasmon can be many eV wide, and another zero could have counted. Its energy hasn't been tested against measurement."], "structure": {"cell": {"a": 5.856, "b": 6.102, "c": 8.34}, "sites": [["La", "4e", 0, 0.25, 0.6393], ["Mg", "4c", 0.25, 0.25, 0.25], ["Al", "4a", 0, 0, 0]], "relaxed_in": "r²SCAN", "starting_structure": "a calculated one from the Alexandria database"}, "values": {"unscreened_plasma_energy_of_free_electrons_eV": 3.78, "least_unscreened_plasma_energy_over_polarisations_eV": 2.98, "polarisation_of_plasmon_and_onset": "along b", "lowest_plasmon_eV": 11.9, "interband_onset_eV": null, "reflectance_percent": {"450 nm": 62, "550 nm": 67, "633 nm": 68, "650 nm": 66}, "permittivity_at_633_nm": {"ε1": -12, "ε2": 29}, "interband_ε2": {"0.5 eV": 52, "0.75 eV": 53, "1 eV": 43, "1.25 eV": 38, "1.5 eV": 32, "2 eV": 27, "3 eV": 11, "5 eV": 6.9}, "plasmonic_quality_−ε1/ε2_at_633_nm": 0.41, "colour_CIELAB": {"L*": 85, "a*": 0, "b*": 4, "C*": 4}, "sunlight_absorbed_by_an_opaque_piece_percent": 35, "daylight_through_a_10_nm_film_percent": 20, "width_of_hyperbolic_range_eV": 0.0, "absorption_of_a_small_sphere_in_water_um2_per_um3": {"400 to 700 nm": 16, "700 to 1350 nm": 4.0}, "mean_interband_ε2_from_800_to_2500_nm": 44}, "ground_state": {"method": "r²SCAN", "program": "dft", "energy_above_hull_meV_per_atom": 4, "magnetic_order": "none"}, "notes_on_the_results": {"notes": ["The free electrons' plasma energy is 3.78 eV (3.0 along a, 4.2 along b and 4.1 along c). The plasmon is given for light polarised along b, where the crystal conducts best. With the transitions between bands, the lowest plasmon lies at 11.90 eV, where that polarisation's ε₁ rises through zero and ε₂, with the free electrons' part, is 0.22.", "For light polarised along b, the ε₂ of the transitions between bands is already over 1 at 0.3 eV, the lowest energy that is looked at, so no onset is given. A clear window, in which it stays under 1 just above the plasmon, is looked for only where the plasmon lies under 5 eV.", "The absorption of a small sphere of it in water has no strong, clear peak between 0.5 and 5 eV, but rises to 74 μm² per μm³ by 5 eV. The sphere's plasmon needs ε₁ near −3.5 and a small ε₂.", "From 0.39 eV to 1.30 eV, ε₁ is negative for one polarisation and positive for another. But to count as hyperbolic it has to be larger in size than ε₂ in both, and no such range is 0.05 eV wide. Within that stretch it comes nearest at 0.53 eV, where ε is 24 + 52i along a, −33 + 73i along b and −14 + 58i along c."]}, "run_times": {"this_property": ["r²SCAN single point with independent-particle optics (6 atoms, 400 k-points, 200-point k-mesh for the optics, 92 bands, k·p interpolation between the k-points): 48 s on 4 vCPUs (AMD EPYC)."]}}